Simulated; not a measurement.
{"formula": "YOF", "space_group": "P4/nmm", "property": "point defect", "of": {"defect": "interstitial H"}, "method": {"name": "r²SCAN supercell at one k-point, searched from several starting structures in PBEsol, relaxed in VASP, given its energies by single points in our DFT code, corrected for its size, and set against HSE06's band edges", "program": "VASP 6.6.1 for the supercells' structures, with our DFT code for their energies, our DFT code for the band edges and the permittivity, and pydefect 0.10.1 for the correction", "known_error": "Hydrogen's levels were 0.07 eV from measured ones on average in eight semiconductors, though in wide gaps it came out deep where a shallow state is also seen; formation energies were 0.5 eV off for Schottky and Frenkel pairs, nearly all in halides, and a like calculation of neutral oxygen vacancies was 0.8 eV off. All those tests but the oxygen vacancies' had VASP's energies for the supercells, and not our DFT code's. The cells weren't relaxed again in our DFT code, which would usually change the energies only slightly."}, "notes": ["Charges from +1 to −1 were calculated, in a supercell of 60 atoms whose images lie 10.2 Å apart. There, at one mean-value k-point, away from Γ, VASP relaxed ten defect structures with PBEsol, and then, with r²SCAN, the best at each charge that the defect held. A relaxation stops, often at its first step in the second functional, once it is predicted to gain under 4 meV more in the first or 8 meV in the second, and that gain is counted. One that runs out of steps may have up to 50 meV left. The size correction (after Kumagai and Oba) uses a static permittivity of 9.2 to 15.8 by axis.", "Only its likeliest places were calculated, so a lower one may have been missed. Only the nearest neighbours are listed, so longer bonds may be left out. HSE06 often makes so wide a gap too narrow, by a few tenths of an eV or, in the widest, by over 2 eV, so levels may lie further from one edge or both than is given, and one just inside the true gap may be missed. The edges' error also passes into the formation energies of charged states, and of those with a shallow or localised carrier.", "The remaining notes are on the crystal's structure and ground state.", "A real form can lie above another if it is made at high pressure or temperature. DFT can also misrank two forms, as r²SCAN puts rutile above anatase, and hcp Co above bcc.", "The gap in r²SCAN is typically 20 to 30% too narrow, by our tests."], "values": {"host_band_gap_eV": 6.64, "stable_charges": [1, -1], "transition_levels": [{"charges": "+1/-1", "above_valence_band_eV": 3.56, "below_conduction_band_eV": 3.08}], "formation_energy_with_fermi_level_at_valence_band_top_eV": {"+1": -1.28, "0": 3.17, "-1": 5.83}, "formation_energy_with_fermi_level_in_mid_gap_eV": 2.04, "growth_for_these_energies": {"favours_the_defect": "most", "chemical_potentials_from_elements_at_0_K_eV": {"H": -0.71}, "in_equilibrium_with": ["H₂ gas at 1000 K and 1 bar"]}}, "structure": {"origin_choice": 2, "cell": {"a": 3.833, "c": 5.45}, "sites": [["Y", "2c", 0.25, 0.25, 0.2113], ["O", "2a", 0.75, 0.25, 0], ["F", "2b", 0.75, 0.25, 0.5]], "relaxed_in": "r²SCAN", "starting_structure": "a calculated one from the Materials Project"}, "ground_state": {"method": "r²SCAN", "program": "our DFT code", "energy_above_hull_meV_per_atom": 17, "magnetic_order": "none"}, "notes_on_the_results": {"notes": ["Aligned by the mean electrostatic potential, HSE06's valence-band top lies 0.73 eV below r²SCAN's, and its conduction-band bottom 0.34 eV above r²SCAN's, whose gap is 5.57 eV with the supercell's settings. Unless it is said below, a deep level stays put while those edges move, so its depth changes by that edge's shift.", "The formation energies and levels are from single points in our DFT code with r²SCAN, at the same k-point, on the structures that VASP relaxed: the perfect cell's and the defect's at charges of +1, 0 and −1. The elements' energies are our DFT code's too, as the chemical potentials are. The structures, the spins and the orbitals that decide which states count are VASP's. So are r²SCAN's own gap and band edges above.", "The level (+1/−1) takes more than one electron at once (negative U), and there the charge 0 lies 0.89 eV higher.", "At a charge of +1, it has 1 O at 0.98 Å. At a charge of −1, it has 4 F at 2.38 Å, 5 Y at 2.40 to 2.68 Å and 4 O at 2.69 Å.", "H₂ is taken as no richer than at 1000 K and 1 bar, and all else is at 0 K. Steam and hydrogen's other gaseous compounds are counted only as solids at 0 K, so in a crystal that hydrogen reduces easily the true formation energy is higher. With the Fermi level less than 1.28 eV above the valence-band top, or less than 0.80 eV below the conduction-band bottom, its energy is below zero, so it would form until it had pushed the Fermi level back.", "The remaining notes are on the crystal's structure and ground state.", "The crystal lies 17 meV per atom above another structure of this formula, a measured one (COD 2106385) in space group R-3m."]}, "run_times": {"this_property": ["Our DFT code, r²SCAN single point, 5 runs: from 4 s (6 atoms, 108 k-points) to 40 s (61 atoms, 1 k-point, spin-polarised) on 4 vCPUs, summing to 2.0 min.", "Our DFT code, HSE06 single point with band energies (6 atoms, 64 k-points, bands at 4 k-points): 15 s on 16 vCPUs (AMD EPYC).", "Our DFT code, r²SCAN single point with band energies (6 atoms, 216 k-points, bands at 4 k-points): 5 s on 4 vCPUs (AMD EPYC).", "Our DFT code, r²SCAN DFPT Γ-point phonons, permittivity and Born charges with their ground state (6 atoms, 108 k-points, 108-point k-mesh for the density and further k-points of its own for the field's response): 17 s on 4 vCPUs (AMD EPYC).", "pydefect, finite-size charge corrections, 10 runs: 2 s each on 4 vCPUs, summing to 20 s.", "Its runs, timed or not, include those on the perfect crystal, and any on an element, but not those behind its hull of competing phases."]}}